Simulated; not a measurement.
{"formula": "Mn2Pd9Au", "space_group": "P4/mmm", "property": "magnetic moments under pressure", "method": {"name": "r²SCAN, from cells of slightly less and more volume with the shape and atoms relaxed, at 0 K", "program": "dft", "known_error": "In our tests of r²SCAN on three strongly magnetic metals, the net moment's fall with pressure was within 12% of the measured one in two of them, but three times too small in YFe₂, and in 29 crystals whose d ln m/d ln V was 1 or more, another meta-GGA found no magnetic order in half, and typically differed by a factor of two in the rest."}, "notes": ["The values leave out spin–orbit coupling.", "The remaining notes are on the crystal's structure and ground state.", "r²SCAN can give a metal moments that are too large, or that the real one lacks, and can choose the wrong order."], "values": {"log_moment_slope_with_log_volume": 0.29, "hydrostatic_bulk_modulus_GPa": 166}, "structure": {"cell": {"a": 3.918, "c": 11.801}, "sites": [["Mn", "2g", 0, 0, 0.335], ["Pd", "1c", 0.5, 0.5, 0], ["Pd", "2e", 0, 0.5, 0.5], ["Pd", "2h", 0.5, 0.5, 0.3363], ["Pd", "4i", 0, 0.5, 0.1722], ["Au", "1a", 0, 0, 0]], "relaxed_in": "r²SCAN", "starting_structure": "a calculated one from the Alexandria database"}, "ground_state": {"method": "r²SCAN", "program": "dft", "energy_above_hull_meV_per_atom": 5, "magnetic_order": "antiferromagnetic"}, "notes_on_the_results": {"notes": ["With 2% less and more volume (steps of 0.02 in ln V), and the shape and atoms relaxed, in the same magnetic order, the pressure changes by +3.50 and −3.13 GPa, which is a bulk modulus of 166 GPa. Each 1% of volume changes a by 0.33% and c by 0.34%.", "The integral of the spin density's size, which is 0.91 μB per atom, changes by −0.59% when squeezed and by +0.55% when stretched, so d ln m/d ln V is 0.29."]}, "run_times": {"this_property": ["r²SCAN relaxation in a fixed cell, 7 runs (24 atoms, 324 k-points, spin-polarised): from 53 s (2 steps) to 2.2 min (3 steps) on 16 vCPUs, summing to 12 min."]}}